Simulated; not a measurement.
{"formula": "Sr2Ca3Ge4", "space_group": "P2_1/c", "property": "magnetic ground state among collinear orders", "method": {"name": "r²SCAN", "program": "dft", "known_error": "On metals with no moment on V to Ni or in an f shell in our tests, it told rightly whether a magnet has a net moment or is an antiferromagnet in 4 of 7, gave moments to 7 of 18 that have no magnetic order, and made weak magnets' moments several times too large. Its competing phases and elements may have used any of our builds. Put on one zero, their energies agreed within 0.13 meV per atom in nine of ten, but about one magnetic run in fifty ended in another state."}, "notes": ["The moments are spins alone, and a site's is that within a sphere whose radius is about 0.4 of its atom's shortest bond.", "A label such as Ca1 counts that element's sites, in the structure's order."], "caution": "Some of these results are doubtful; see the notes after them.", "values": {"magnetic_order": "ferromagnetic", "kind_of_order_is_decided_in_this_method": false, "net_moment_μB_per_formula_unit": 0.51, "magnetisation_T": 0.024, "site_moments_μB": {"Ca1": 0.05, "Ge1": 0.05}, "spin_polarisation_at_fermi_level_percent": -32}, "structure": {"cell": {"a": 8.241, "b": 8.087, "c": 7.802, "beta": 105.58}, "sites": [["Sr", "4e", 0.3009, 0.1759, 0.4159], ["Ca", "2a", 0, 0, 0], ["Ca", "4e", 0.2552, 0.6796, 0.2497], ["Ge", "4e", 0.003, 0.612, 0.888], ["Ge", "4e", 0.4251, 0.5278, 0.6181]], "relaxed_in": "r²SCAN", "starting_structure": "a calculated one from the Alexandria database"}, "ground_state": {"method": "r²SCAN", "program": "dft", "energy_above_hull_meV_per_atom": 20}, "notes_on_the_results": {"notes": ["The polarisation is averaged over about 0.1 eV, and is negative since it favours the minority spin.", "The magnetic order is undecided, since a rougher run with opposed spins, which are slight within the atomic spheres, ended near or below parallel spins and wasn't followed up. The values are for the lowest of the other states. DFT often gives a metal weak moments that the real one lacks, so this one's may not be real.", "No state is clearly lower than this one, of those found from five collinear starts. One rougher run, whose opposed spins are slight within the atomic spheres, ended 0.6 meV per magnetic atom above parallel spins, and isn't counted among the other states. The atoms that count as magnetic here are 1/3 of the Ca and half of the Ge."]}}